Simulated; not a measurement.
{"formula": "NiSc7Cl12", "space_group": "R-3", "property": "band gap", "method": {"name": "HSE06, without phonons or spin–orbit coupling", "program": "dft", "known_error": "We have no test on such magnets, and in our tests on 44 magnetic insulators of 3d metals HSE06 missed the measured gap by 0.7 eV on average."}, "notes": ["The least direct gap is taken within one spin.", "If this gap lies between the filled and the empty d levels of Ni, HSE06 may overstate it, since in pyrite it sets such levels over 1 eV farther apart than GW does (Zhang and Jiang, 2021, Front. Chem. 9, 747972).", "Coordinates of k are in the reciprocal axes of the conventional cell.", "The remaining notes are on the crystal's structure and ground state.", "r²SCAN can choose the wrong magnetic order, or give one to a crystal that really has none."], "caution": "The crystal's structure or ground state is in some doubt; see the notes after the results.", "structure": {"cell": {"a": 13.258, "c": 9.09}, "sites": [["Ni", "3a", 0, 0, 0], ["Sc", "3b", 0, 0, 0.5], ["Sc", "18f", 0.0439, 0.1662, 0.8481], ["Cl", "18f", 0.0233, 0.5844, 0.6584], ["Cl", "18f", 0.0487, 0.1763, 0.3357]], "relaxed_in": "r²SCAN", "starting_structure": "a calculated one from the Open Quantum Materials Database"}, "values": {"band_gap_eV": 0.96, "gap_type": "between opposite spins", "valence_top_at": "zone-boundary point k = (0, 1, 0.5)", "conduction_bottom_at": "zone-boundary point k = (0.5, 0.5, 0)", "least_direct_gap_eV": 1.08, "least_direct_gap_at": "zone-boundary point k = (0.5, 0.5, 0)", "sizes_of_the_largest_moments_within_atomic_spheres_μB": {"Sc": 0.57}}, "ground_state": {"method": "r²SCAN", "program": "dft", "energy_above_hull_meV_per_atom": 0, "band_gap_eV": 0.25, "magnetic_order": "ferromagnetic", "kind_of_order_is_decided_in_this_method": false}, "notes_on_the_results": {"notes": ["The valence top is in the majority spin, and the conduction bottom in the other.", "The remaining notes are on the crystal's structure and ground state.", "The magnetic order is undecided, since the lowest states are too close to rank with confidence. The spins lie 8.2 Å or more apart and hardly couple, so they would be paramagnetic at all but the lowest temperatures."]}, "run_times": {"this_property": ["HSE06 single point with band energies, 2 runs (20 atoms, 3×3×3 k-mesh, spin-polarised): 89 s (bands at 4 k-points) and 1.9 min (bands at 9 k-points) on 16 vCPUs (AMD EPYC).", "PBEsol+U single point (20 atoms, 2×2×2 k-mesh, spin-polarised): 15 s on 4 vCPUs (AMD EPYC).", "HSE06 single point (20 atoms, 3×3×3 k-mesh, spin-polarised): 3.2 min on 16 vCPUs (AMD EPYC).", "Together these used 1.8 vCPU-hours."]}}